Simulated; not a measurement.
{"formula": "Rb2GaNpBr6", "space_group": "P2_1/c", "property": "Mössbauer parameters", "of": {"nucleus": "237Np"}, "method": {"name": "r²SCAN", "program": "dft", "known_error": "In our tests its isomer shifts missed 6 measured ones by 6 mm/s on average, of a range of 92."}, "notes": ["The parameters are for atoms at rest. They are calculated with harder PAW data than usual. Velocities are for the γ ray of 59.54 keV. They are calculated without the U, on the structure and in the magnetic order that r²SCAN+U gave. The coupling is eQVzz, for the ground level's tabulated quadrupole moment Q of +3886 mb (Stone, IAEA, INDC(NDS)-0833, 2021).", "The isomer shift is against NpAl₂, from the density at the nucleus by a straight line that is fitted to the measured shifts of 6 sites. So few sites, of which only one is in a metal, make the known error itself unsure. The one of Np(VI) was missed by 16 mm/s when it was left out of the fit. We haven't compared this nucleus's calculated couplings with measured ones.", "Spin–orbit coupling is left out, which can move the gradients at and beside Np. In our tests it moved some heavy elements' by next to nothing, and Bi's in Bi₂Se₃ by over half.", "The gradients are those of the magnetic state, whose order, uneven filling of the orbitals or slight distortion can give a site a gradient or an asymmetry that the structure's symmetry forbids.", "The remaining notes are on the crystal's structure and ground state.", "The ground state's moments on neptunium are the spins alone, without the orbital moments that spin–orbit coupling brings. The real moments on neptunium, and their order, may be quite different, or they may vanish.", "r²SCAN+U can choose the wrong magnetic order, or give one to a crystal that really has none."], "caution": "The crystal's structure or ground state is in some doubt; see the notes after the results.", "values": {"sites": {"Np": {"isomer_shift_mm_per_s": 29, "quadrupole_coupling_mm_per_s": null}}}, "structure": {"cell": {"a": 7.813, "b": 8.479, "c": 13.677, "beta": 123.57}, "sites": [["Rb", "4e", 0.2182, 0.0819, 0.7501], ["Ga", "2a", 0, 0, 0], ["Np", "2d", 0.5, 0, 0.5], ["Br", "4e", 0.1451, 0.1851, 0.4479], ["Br", "4e", 0.2707, 0.7068, 0.4485], ["Br", "4e", 0.3638, 0.0325, 0.2562]], "relaxed_in": "r²SCAN+U (U = 1 eV on Np)", "starting_structure": "a calculated one from the Alexandria database"}, "ground_state": {"method": "r²SCAN+U", "program": "dft", "energy_above_hull_meV_per_atom": 64, "magnetic_order": "ferromagnetic", "kind_of_order_is_decided_in_this_method": false}, "notes_on_the_results": {"notes": ["At Np the calculation gives a quadrupole coupling eQVzz of −13.98 mm/s, from Vzz = −7.15 at 49° to its shortest bond (to Br) and η = 0.39, with Vzz in 10²¹ V/m².", "No quadrupole coupling is given as a value, since the f shell may be partly filled, and this calculation can't be relied on for which of its orbitals are filled.", "No hyperfine field is given, since at Np it usually comes mostly from the 5f electrons' orbital moment, which needs spin–orbit coupling.", "The remaining notes are on the crystal's structure and ground state.", "The magnetic order is undecided, since the lowest states are too close to rank with confidence. The spins lie 7.8 Å or more apart and hardly couple, so they would be paramagnetic at all but the lowest temperatures.", "The electrons with a U may settle in several states, and this is the lowest that a search found in this cell."]}, "run_times": {"this_property": ["r²SCAN single point, 2 runs (20 atoms, spin-polarised): 23 s (18 k-points) and 27 s (60 k-points) on 16 vCPUs.", "r²SCAN single point with electric field gradients (20 atoms, 60 k-points, spin-polarised, 800 eV cutoff): 7.5 min on 16 vCPUs (Intel Xeon).", "Together these used 2.2 vCPU-hours."]}}